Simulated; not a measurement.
{"formula": "K2LiGaF6", "space_group": "Fm-3m", "property": "point defect", "of": {"defect": "Li vacancy"}, "method": {"name": "DD-RSH-CAM supercell at one k-point, with the atoms held where r²SCAN left them after a search in PBEsol, and corrected for its size", "program": "VASP 6.6.1, with our DFT code for the band gap and the permittivities, and pydefect 0.10.1 for the correction"}, "notes": ["Charges from +1 to −1 were calculated, in a supercell of 60 atoms whose images lie 9.7 Å apart. There, at one mean-value k-point, away from Γ, VASP relaxed seven defect structures with PBEsol, and then, with r²SCAN, the best at each charge that the defect held. A relaxation stops, often at its first step in the second functional, once it is predicted to gain under 4 meV more in the first or 8 meV in the second, and that gain is counted. One that runs out of steps may have up to 50 meV left. The size correction (after Kumagai and Oba) uses a static permittivity of 7.3.", "VASP then ran DD-RSH-CAM on four of the defect's structures and on the perfect cell, with the atoms held. Those are the states that were stable in r²SCAN or might become so, and the hybrid hasn't tested any other charge. The valence-band top is the perfect cell's highest level, moved by r²SCAN's step from its k-point to the true top, and the gap of 13.4 eV is DD-RSH-CAM's by our DFT code. DD-RSH-CAM's share of exact exchange falls from 100% at short range to 48% at long range, which is the inverse of the crystal's electronic permittivity, and is half way between at 0.3 Å.", "In our tests on seven alkali halides, DD-RSH-CAM's gap was within 0.45 eV of the measured one in five, and 0.8 and 1.3 eV too wide in the two fluorides. So this gap may be too wide, and levels may lie nearer one edge or both than is given.", "The remaining notes are on the crystal's structure and ground state.", "The gap of a halide in r²SCAN is typically 25 to 35% too narrow, by our tests."], "caution": "Some of these results are doubtful; see the notes after them.", "structure": {"cell": {"a": 7.926}, "sites": [["K", "8c", 0.25, 0.25, 0.25], ["Li", "4a", 0, 0, 0], ["Ga", "4b", 0.5, 0.5, 0.5], ["F", "24e", 0.2604, 0, 0]], "relaxed_in": "r²SCAN", "starting_structure": "a calculated one from the Materials Project"}, "values": {"host_band_gap_eV": 13.44, "stable_charges": [1, -1], "further_charges_may_be_stable": true, "transition_levels": [{"charges": "+1/-1", "above_valence_band_eV": 3.85, "below_conduction_band_eV": 9.6}]}, "ground_state": {"method": "r²SCAN", "program": "our DFT code", "energy_above_hull_meV_per_atom": 0, "magnetic_order": "none"}, "notes_on_the_results": {"notes": ["As the Fermi level rises through the gap, the defect's charge goes from +1 to −1. (+1/−1) lies 3.85 eV above the valence-band top and 9.60 eV below the conduction-band bottom. It takes more than one electron at once, but there the charge 0 lies 0.02 eV higher, so near that a negative U isn't shown.", "Counting from the valence-band top, the study from r²SCAN's energies, in HSE06's gap of 9.0 eV, has (0/−1) at 2.44 eV. That puts (0/−1) 6.59 eV below HSE06's conduction-band bottom. That study's energy at a charge of 0 isn't plain r²SCAN's, whose self-interaction tends to spread a carrier. The trapped hole's energy is taken from its orbital, as calculated in the same structure without that carrier.", "At a charge of −1, its 6 nearest F (at first 2.06 Å away) move about 0.1 Å outwards. At a charge of +1, its 6 nearest F (at first 2.06 Å away) move by up to 0.2 Å outwards and 0.7 Å inwards, and two F have formed a bond of 1.39 Å.", "At a charge of +1, DD-RSH-CAM leaves a force of 2.9 eV/Å, net of any in the perfect cell, on an atom, so that state might gain up to some tenths of an eV by relaxing. With self-interaction taken out, the study in r²SCAN traps a hole 2.44 eV from the valence-band top, at a charge of 0. Methods can differ by half an eV or more on such a carrier, even on one structure.", "No starting structure put a second hole into the first one's distortion, so a state with two may lie lower than any here, which would deepen its level or add one.", "The study in r²SCAN has these doubts, which the hybrid hasn't tested. With the Fermi level at the valence-band top, Ga on Li's site and a distant vacancy of Ga together cost 1.2 eV less, so there this vacancy may turn into such a pair."], "on_the_method": {"known_error": "This sort of defect wasn't checked systematically, but donors' levels deeper than 0.1 eV were 0.4 eV from measured ones on average, and anion vacancies' 0.2 eV."}}, "run_times": {"this_property": ["Our DFT code, r²SCAN DFPT permittivity and Born charges with their ground state (10 atoms, 4×4×4 k-mesh, further k-points of its own for the field's response): 14 s on 4 vCPUs (Intel Xeon).", "Our DFT code, RPA@r²SCAN dielectric matrix at one q-point with its ground state (10 atoms, 4 k-points, 1,117 empty bands, 150 eV screening cutoff): 13 s on 16 vCPUs (Intel Xeon).", "Our DFT code, DD-RSH-CAM single point (10 atoms, 4×4×4 k-mesh): 14 s on 16 vCPUs (Intel Xeon).", "Our DFT code, r²SCAN single point (10 atoms, 4×4×4 k-mesh): 4 s on 4 vCPUs (Intel Xeon 6975P-C).", "Our DFT code, HSE06 single point (10 atoms, 4×4×4 k-mesh): 14 s on 16 vCPUs (Intel Xeon).", "Our DFT code, r²SCAN single point with band energies (10 atoms, 5×5×5 k-mesh, bands at 4 k-points): 8 s on 4 vCPUs (Intel Xeon).", "Our DFT code, r²SCAN DFPT Γ-point phonons, permittivity and Born charges with their ground state (10 atoms, 4×4×4 k-mesh, further k-points of its own for the field's response): 56 s on 4 vCPUs (Intel Xeon).", "pydefect, finite-size charge corrections, 14 runs: 1 to 3 s each on 4 vCPUs, summing to 32 s.", "Its runs, timed or not, include those on the perfect crystal, and the semilocal search for the defect's structures."]}}